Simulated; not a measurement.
{"formula": "La2RhSi2", "space_group": "C2/m", "property": "optical response and colour of a metal", "method": {"name": "r²SCAN", "program": "dft", "known_error": "In our tests on 21 metals, its reflectance near 633 nm missed the measured one by 4 percentage points in the median, but by 19 to 28 in copper, TiN and AuAl₂, and in an earlier test by 38 in VN."}, "notes": ["The spectrum is that of independent particles, without local fields or spin–orbit coupling. The free electrons' damping isn't calculated, but taken as 0.1 eV. The transitions between bands are smeared by 0.1 eV, and their lifetimes, which would smooth peaks and dips, are left out.", "A reflectance is a flat surface's at normal incidence, and the colour is that of its mirror reflection in daylight. They and ε are means over polarisations. The film is free-standing and has that mean ε, and the sunlight is AM1.5G. The sphere is far smaller than the wavelength, and a value for a range is a mean over photon energy.", "r²SCAN misplaces the f levels of La, so the transitions from or to them are unreliable.", "The lowest plasmon is taken as the first energy at which ε₁ rises through zero with an ε₂ under 2, or under 5 if that zero is sharp. The strongest peak of energy loss can lie far higher. Over 8 eV ε₁ often grazes zero, so the plasmon can be many eV wide, and another zero could have counted. Its energy hasn't been tested against measurement."], "values": {"unscreened_plasma_energy_of_free_electrons_eV": 2.58, "least_unscreened_plasma_energy_over_polarisations_eV": 1.93, "polarisation_of_plasmon_and_onset": "in the direction in which the crystal conducts best", "lowest_plasmon_eV": 13.55, "interband_onset_eV": null, "reflectance_percent": {"450 nm": 45, "550 nm": 44, "633 nm": 50, "650 nm": 50}, "permittivity_at_633_nm": {"ε1": 0.69, "ε2": 16}, "interband_ε2": {"0.5 eV": 47, "0.75 eV": 34, "1 eV": 25, "1.25 eV": 21, "1.5 eV": 21, "2 eV": 16, "3 eV": 13, "5 eV": 8.7}, "colour_CIELAB": {"L*": 73, "a*": 5, "b*": 0, "C*": 5}, "sunlight_absorbed_by_an_opaque_piece_percent": 49, "daylight_through_a_10_nm_film_percent": 32, "width_of_hyperbolic_range_eV": 0.0, "absorption_of_a_small_sphere_in_water_um2_per_um3": {"400 to 700 nm": 16, "700 to 1350 nm": 6.0}, "mean_interband_ε2_from_800_to_2500_nm": 28}, "structure": {"cell": {"a": 11.211, "b": 4.256, "c": 11.078, "beta": 117.79}, "sites": [["La", "4i", 0.1058, 0, 0.397], ["La", "4i", 0.2884, 0, 0.8566], ["Rh", "4i", 0.4518, 0, 0.193], ["Si", "4i", 0.0376, 0, 0.9154], ["Si", "4i", 0.3984, 0, 0.3884]], "relaxed_in": "r²SCAN", "starting_structure": "a calculated one from the Alexandria database"}, "ground_state": {"method": "r²SCAN", "program": "dft", "energy_above_hull_meV_per_atom": 39, "magnetic_order": "none"}, "notes_on_the_results": {"notes": ["The free electrons' plasma energy is 2.58 eV (2.9 at 3° from c, 2.8 along b and 1.9 nearly perpendicular to the bc plane). The plasmon is given for light polarised in the direction in which the crystal conducts best. That polarisation's ε₁ first rises through zero at 1.07 eV, but with an ε₂ of 22 that is too damped to count as a plasmon. The lowest zero that is sharp, or has little loss, is the plasmon at 13.55 eV.", "For light polarised in the direction in which the crystal conducts best, the ε₂ of the transitions between bands is already over 1 at 0.3 eV, the lowest energy that is looked at, so no onset is given. A clear window, in which it stays under 1 just above the plasmon, is looked for only where the plasmon lies under 5 eV.", "At 633 nm, by axis, ε is −1.8 + 17i at 9° from c, −0.35 + 15i along b and 4.2 + 18i nearly perpendicular to the bc plane. Depending on the polarisation, the reflectance runs from 48 to 52%, a contrast of 4 points.", "The absorption of a small sphere of it in water has no strong, clear peak between 0.5 and 5 eV, but rises to 55 μm² per μm³ by 5 eV. The sphere's plasmon needs ε₁ near −3.5 and a small ε₂.", "From 0.3 eV, the lowest energy that is looked at, to 2.29 eV, ε₁ is negative for one polarisation and positive for another, and that is the widest of several such stretches. But to count as hyperbolic it has to be larger in size than ε₂ in both, and no such range is 0.05 eV wide. Within that stretch it comes nearest at 0.39 eV, where ε is −48 + 82i at 4° from c and 18 + 46i nearly perpendicular to the bc plane."]}, "run_times": {"this_property": ["r²SCAN single point with independent-particle optics (10 atoms, 288 k-points, 144-point k-mesh for the optics, 172 bands, k·p interpolation between the k-points): 46 s on 16 vCPUs (AMD EPYC)."]}}